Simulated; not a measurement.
{"formula": "Rb2Cr2US6", "space_group": "C2/m", "property": "Bader charges", "method": {"name": "r²SCAN+rVV10, with Bader's analysis of the density", "program": "our DFT code", "known_error": "In our tests on over 100 crystals, our DFT code's and VASP's mean charges of an element differed by 0.01 e in the median, and by about 0.3 e at most, in perchlorates, where our DFT code's match a calculation with all the electrons."}, "notes": ["A Bader charge is not an oxidation state: in a salt it's usually smaller, and in an alloy it also counts how the atoms share the space.", "Our own script averages the atoms' charges, and gives any maximum of the density on a bond between two like atoms of a non-metal or metalloid to those atoms.", "The values leave out spin–orbit coupling.", "The remaining notes are on the crystal's structure and ground state.", "A partly filled 5f shell has several states in r²SCAN, and a calculation can end in one that is up to 0.1 eV per atom above the lowest, with another gap and another ranking of the magnetic orders.", "The ground state's moments on uranium are the spins alone, without the orbital moments that spin–orbit coupling brings. The real moments on uranium, and their order, may be quite different, or they may vanish.", "r²SCAN puts the filled 5f levels of uranium too high and the empty ones too low, so the real gap may be much wider than r²SCAN's.", "The ground state's two gaps alone don't show whether spin–orbit coupling has inverted the bands.", "r²SCAN+rVV10 can choose the wrong magnetic order, or give one to a crystal that really has none."], "caution": "The crystal's structure or ground state is in some doubt; see the notes after the results.", "structure": {"cell": {"a": 6.288, "b": 11.134, "c": 8.019, "beta": 104.55}, "sites": [["Rb", "4g", 0, 0.1612, 0], ["Cr", "4h", 0, 0.3335, 0.5], ["U", "2c", 0, 0, 0.5], ["S", "4i", 0.3066, 0, 0.3204], ["S", "8j", 0.2353, 0.1808, 0.6767]], "relaxed_in": "r²SCAN+rVV10", "starting_structure": "a calculated one from the Alexandria database"}, "values": {"mean_charges_e": {"Rb": 0.82, "Cr": 1.4, "U": 2.11, "S": -1.09}, "mean_basin_volumes_Å3": {"Rb": 27.3, "Cr": 10.0, "U": 19.1, "S": 28.2}}, "ground_state": {"method": "r²SCAN+rVV10", "program": "our DFT code", "energy_above_hull_meV_per_atom": 25, "magnetic_order": "ferromagnetic", "kind_of_order_is_decided_in_this_method": false}, "notes_on_the_results": {"notes": ["The basins leave out 3% of the cell, where the density is under 0.001 electrons per bohr³.", "The remaining notes are on the crystal's structure and ground state.", "The magnetic order is undecided, since the lowest states are too close to rank with confidence."]}, "run_times": {"this_property": ["Our DFT code, r²SCAN+rVV10 single point with Bader charges (11 atoms, 160 k-points, spin-polarised): 1.8 min on 16 vCPUs (Intel Xeon)."]}}